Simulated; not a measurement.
{"formula": "KMgF3", "space_group": "Pm-3m", "property": "the volume at which its energy is least, and the bulk modulus", "method": {"name": "AFQMC on the volume, starting from the crystal as relaxed in r²SCAN", "program": "Our DFT code; VASP 6.6.1", "by_quantity": ["bulk modulus: AFQMC, under hydrostatic pressure; in a supercell of 10 atoms, carried to the infinite crystal by the RPA", "volume: AFQMC; in a supercell of 10 atoms, carried to the infinite crystal by the RPA"], "in_general": "Auxiliary-field quantum Monte Carlo (AFQMC), without a constraint, in a supercell of up to 168 electrons, carried to the infinite crystal by Hartree–Fock and the random-phase approximation (RPA). It takes three volumes, without vibrations. For twelve simple crystals its volumes lay 0.9% above the measurements in Goldzak et al. (2022) on average, and r²SCAN's 1.2%. Its bulk moduli missed by 2% (at most 8%), and r²SCAN's by 3%. Our DFT code does the random walk, with harder atomic datasets than a ground state's, at their own cutoff. VASP gives Hartree–Fock and the RPA. Our own scripts choose the supercells, extrapolate in the basis and the k-mesh, and add the parts.", "caveats": ["Our DFT code calculated the energy by auxiliary-field quantum Monte Carlo (AFQMC) at 11.42, 12.62 and 13.94 Å³ per atom, in a supercell of 10 atoms at one k-point, with a basis made from PBEsol's orbitals. VASP carried it to the infinite crystal by the random-phase approximation (RPA) on Hartree–Fock orbitals.", "The errors are judged from the walk's noise, and from our tests on other crystals against measurements and in larger supercells."]}, "notes": ["Our DFT code calculated the energy by auxiliary-field quantum Monte Carlo (AFQMC) at 11.42, 12.62 and 13.94 Å³ per atom, in a supercell of 10 atoms at one k-point, with a basis made from PBEsol's orbitals. VASP carried it to the infinite crystal by the random-phase approximation (RPA) on Hartree–Fock orbitals.", "The errors are judged from the walk's noise, and from our tests on other crystals against measurements and in larger supercells. The curve's shape is r²SCAN's: the volume takes only its slope from AFQMC, and the bulk modulus its curvature too."], "values": {"volume_by_AFQMC_in_Å³_per_atom": 12.65, "correction_by_AFQMC_to_the_volume_in_%": 0.2, "bulk_modulus_by_AFQMC_in_GPa": 79}, "structure": {"cell": {"a": 3.981}, "sites": [["K", "1a", 0, 0, 0], ["Mg", "1b", 0.5, 0.5, 0.5], ["F", "3c", 0, 0.5, 0.5]], "relaxed_in": "r²SCAN", "starting_structure": "a measured one from the Crystallography Open Database"}, "notes_on_the_results": {"notes": ["Volume by AFQMC: 12.65 ± 0.15 Å³ per atom, with the atoms at rest, which is 0.2% larger than r²SCAN's 12.62. That makes a = 3.984 ± 0.015 Å. The difference is no more than the error, so it doesn't settle which volume is the larger.", "Bulk modulus by AFQMC: 79 ± 7 GPa, at that volume. On the same path r²SCAN gives 78 GPa, at its own volume.", "From the smallest volume to the largest, AFQMC's energy changes by −8 meV per atom, and r²SCAN's by −5. Of AFQMC's, Hartree–Fock gives −29, the RPA's correlation 33 and the walk −12.", "Found in the same way, and set against r²SCAN's, the volume with Hartree–Fock alone is about 2% larger, and with the RPA on Hartree–Fock orbitals it is about 1% smaller."], "on_the_method": {"uncertainty_of_the_calculation": {"bulk modulus": "7.0 GPa", "volume": "0.15 Å³ per atom"}}}, "run_times": {"this_calculation": ["Our DFT code, PBEsol ground state (5 atoms, 4×4×4 k-mesh): 1 s on 4 vCPUs (AMD EPYC).", "Our DFT code, r²SCAN relaxation in a fixed cell, 3 runs (5 atoms, 686 k-points, 1 step): 3 s each on 4 vCPUs (AMD EPYC), summing to 9 s.", "Our DFT code, free-projection AFQMC energy with its PBEsol orbitals, 3 runs (10 atoms, 1 k-point, 60 correlated electrons, 195 orbitals): from 4.0 min (statistical error of 0.7 meV per atom) to 8.9 min (statistical error of 0.8 meV per atom) on 32 vCPUs (AMD EPYC), summing to 17 min."]}}